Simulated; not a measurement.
{"formula": "MgCd4S5", "space_group": "R3m", "property": "point defect", "of": {"defect": "Cd on Mg's site"}, "method": {"name": "DD-RSH-CAM supercell at one k-point, with the atoms held where r²SCAN+rVV10 left them after a search in PBEsol, and corrected for its size", "program": "VASP 6.6.1, with our DFT code for the band gap and the permittivities, and pydefect 0.10.1 for the correction", "known_error": "This sort of defect wasn't checked systematically, but donors' levels deeper than 0.1 eV were 0.4 eV from measured ones on average, and anion vacancies' 0.2 eV."}, "notes": ["Charges from +2 to −2 were calculated, in a supercell of 70 atoms whose images lie 10.9 Å apart. There, at one mean-value k-point, away from Γ, VASP relaxed 15 defect structures with PBEsol, and then, with r²SCAN+rVV10, the best at each charge that the defect held. A relaxation stops, often at its first step in the second functional, once it is predicted to gain under 4 meV more in the first or 8 meV in the second, and that gain is counted. One that runs out of steps may have up to 50 meV left. The size correction (after Kumagai and Oba) uses a static permittivity of 8.2 to 8.3 by axis.", "An electron that might trap itself beside it wasn't sought. This Cd has no valence electron left to give once the defect's charge is 0, so at +2 the further holes are on the host's atoms, some of which may have formed a new bond. Only the nearest neighbours are listed, so longer bonds may be left out.", "The remaining notes are on the crystal's structure and ground state.", "The gap in r²SCAN+rVV10 is typically 20 to 30% too narrow, by our tests."], "caution": "Some of these results are doubtful; see the notes after them.", "values": {"host_band_gap_eV": 3.05, "stable_charges": [2, 0], "transition_levels": [{"charges": "+2/0", "above_valence_band_eV": 0.26, "below_conduction_band_eV": 2.8}]}, "structure": {"cell": {"a": 4.108, "c": 50.325}, "sites": [["Mg", "3a", 0, 0, 0], ["Cd", "3a", 0, 0, 0.2], ["Cd", "3a", 0, 0, 0.398], ["Cd", "3a", 0, 0, 0.6008], ["Cd", "3a", 0, 0, 0.7991], ["S", "3a", 0, 0, 0.1497], ["S", "3a", 0, 0, 0.3476], ["S", "3a", 0, 0, 0.5506], ["S", "3a", 0, 0, 0.7488], ["S", "3a", 0, 0, 0.9515]], "relaxed_in": "r²SCAN+rVV10", "starting_structure": "a calculated one from the Alexandria database"}, "ground_state": {"method": "r²SCAN+rVV10", "program": "our DFT code", "energy_above_hull_meV_per_atom": 16, "magnetic_order": "none"}, "notes_on_the_results": {"notes": ["VASP then ran DD-RSH-CAM on two of the defect's structures and on the perfect cell, with the atoms held. Those are the states that were stable in r²SCAN or might become so, and the hybrid hasn't tested any other charge. The valence-band top is the perfect cell's highest level, moved by r²SCAN's step from its k-point to the true top, and the gap of 3.1 eV is DD-RSH-CAM's by our DFT code. DD-RSH-CAM's share of exact exchange falls from 100% at short range to 20% at long range, which is the inverse of the crystal's electronic permittivity, and is half way between at 0.4 Å.", "As the Fermi level rises through the gap, the defect's charge goes from +2 to 0. (+2/0) lies 0.26 eV above the valence-band top and 2.80 eV below the conduction-band bottom. It takes more than one electron at once (negative U), and there the charge +1 lies at most 0.26 eV higher (as 0 with a free hole). No negative state was found to be stable in the gap.", "Counting from the valence-band top, the study from r²SCAN+rVV10's energies, in HSE06's gap of 2.4 eV, has no level in the gap.", "At a charge of 0, it has 4 S at 2.54 to 2.57 Å, where Mg had 4 S at 2.44 to 2.48 Å. At a charge of +2, it has 4 S at 2.45 to 2.72 Å, where Mg had 4 S at 2.44 to 2.48 Å, and lies 0.7 Å off the site, and 2 S atoms have moved 0.8 to 1.1 Å off their sites.", "That near the valence-band top, and at so high a charge, (+2/0) may not lie in the gap at all, given the error of the correction for the cell's size."]}, "run_times": {"this_property": ["Our DFT code, r²SCAN DFPT permittivity and Born charges with their ground state (10 atoms, 100 k-points, further k-points of its own for the field's response): 23 s on 16 vCPUs (AMD EPYC).", "Our DFT code, RPA@r²SCAN dielectric matrix at one q-point with its ground state (10 atoms, 4 k-points, 1,023 empty bands, 150 eV screening cutoff): 18 s on 16 vCPUs (AMD EPYC).", "Our DFT code, DD-RSH-CAM single point (10 atoms, 49 k-points): 42 s on 16 vCPUs (AMD EPYC).", "Our DFT code, r²SCAN single point, 2 runs (10 atoms): 7 s (49 k-points) and 14 s (196 k-points) on 4 vCPUs (AMD EPYC).", "Our DFT code, r²SCAN single point with band energies, 3 runs (10 atoms): from 8 s (49 k-points, bands at 3 k-points) to 14 s (49 k-points, bands at 28 k-points) on 4 vCPUs (AMD EPYC), summing to 35 s.", "Our DFT code, HSE06 single point (10 atoms, 49 k-points): 30 s on 16 vCPUs (AMD EPYC).", "Our DFT code, r²SCAN DFPT Γ-point phonons, permittivity and Born charges with their ground state (10 atoms, 100 k-points, further k-points of its own for the field's response): 67 s on 16 vCPUs (AMD EPYC).", "pydefect, finite-size charge corrections, 17 runs: 2 to 5 s each on 4 vCPUs, summing to 44 s.", "Its runs, timed or not, include those on the perfect crystal, and the semilocal search for the defect's structures."]}}